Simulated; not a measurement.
{"formula": "ScAuSi", "space_group": "P6_3mc", "property": "orbital make-up of the electronic states", "method": {"name": "r²SCAN, with Löwdin's projections of the states", "program": "our DFT code", "known_error": "In our tests on 61 crystals, our DFT code and VASP agreed within 0.05 eV on a centre and 1 point on a share nine times in ten, but another choice of orbitals often changes a share by 10 to 60% of itself, and typically moves a centre by 0.1 eV, or by 0.3 for an early metal's d and 0.7 for a metal's p."}, "notes": ["Our DFT code projects the states on free atoms' orbitals, made orthogonal by Löwdin's method, and our own script averages over energy, so counts and shares are approximate.", "A shell's centre is the mean energy of the middle 80% of its filled states, over all its element's atoms, and its marks are the means around their 10% and 90% points. Its count includes its share of the bonds, so a formally empty shell has one too.", "Energies are from the Fermi level, and states are counted down to −12 eV, or −17 for Sc 3d and Si 3p. A shell may have gaps between its marks, so its centre is a mean and needn't be a level. Weight in a distant band can pull a mark far out, and the centre too.", "Densities of states are of both spins, and are converged to about 5%, except beside narrow peaks and in dips. Those at the Fermi level are averaged over about 0.1 eV, so beside a steep edge they take in its tail.", "The rest of the states lies in shells that aren't named, such as most elements' outer s, or in no orbital, as between the atoms. Most metals' empty p shells aren't projected on, so their neighbours' counts and shares take in part of that weight.", "The d shell of Sc is wide enough to take in part of the neighbours' states, so its weight in the filled states and at the Fermi level can be too high.", "These states are calculated without spin–orbit coupling, which would split Au 5d."], "caution": "Some of these results are doubtful; see the notes after them.", "values": {"filled_shells": {"Sc 3d": {"electrons_per_atom": 1.9, "centre_eV": -3.2, "lower_mark_eV": -7.7, "upper_mark_eV": -1.0}, "Au 5d": {"electrons_per_atom": 9.5, "centre_eV": -6.45, "lower_mark_eV": -7.5, "upper_mark_eV": -4.7}, "Si 3p": {"electrons_per_atom": 3.4, "centre_eV": -4.08, "lower_mark_eV": -7.4, "upper_mark_eV": -1.6}}, "states_at_the_fermi_level_per_eV_per_atom": 0.15, "mean_states_per_eV_per_atom_in_ranges_from_the_fermi_level": {"−1.5 to 0 eV": 0.17, "−0.3 to 0 eV": 0.041, "0 to 0.3 eV": 0.68, "0 to 1.5 eV": 0.91}, "shares_at_the_fermi_level_percent": {"Sc 3d": 77, "Si 3p": 9, "Au 5d": 7, "the rest": 7}, "states_at_the_fermi_level_per_eV_per_atom_of_its_element": {"Sc 3d": 0.33, "Au 5d": 0.029, "Si 3p": 0.041}}, "structure": {"cell": {"a": 4.251, "c": 6.818}, "sites": [["Sc", "2a", 0, 0, 0], ["Au", "2b", "1/3", "2/3", 0.2005], ["Si", "2b", "1/3", "2/3", 0.7956]], "relaxed_in": "r²SCAN", "starting_structure": "a calculated one from the Open Quantum Materials Database"}, "ground_state": {"method": "r²SCAN", "program": "our DFT code", "energy_above_hull_meV_per_atom": 0, "magnetic_order": "none"}, "notes_on_the_results": {"notes": ["Averaged over about 0.1 eV, the curve that gives the ranges' means has 0.374 at its own Fermi level, so the figures at the Fermi level depend much on how the states are smeared and sampled.", "Within 1.5 eV of the Fermi level the density of states, per eV and atom and averaged over about 0.1 eV, is highest (1.39) at +0.45 eV. It stays above half of that from +0.23 to +0.72 eV. Within 1.5 eV of the Fermi level it is lowest (0.034) at −0.20 eV."]}, "run_times": {"this_property": ["Our DFT code, r²SCAN single point with density of states (6 atoms, 500 k-points, 3,240-point k-mesh for the density of states): 71 s on 4 vCPUs (Intel Xeon)."]}}